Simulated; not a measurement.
{"formula": "NiAg3Al6", "space_group": "Pnnm", "property": "plasma frequency and Fermi velocity", "method": {"name": "r²SCAN", "program": "The DFT code and BoltzTraP2 26.3.1", "known_error": "In our tests on 28 metals, its plasma frequencies missed the measured ones by 13% in the median and were mostly too high, most of all in the magnets Fe and FeSn, at 1.7 and 2.6 times the measured."}, "notes": ["BoltzTraP2 interpolated the bands from 2016 irreducible k-points. The sums over the Fermi surface are at 300 K, without spin–orbit coupling. The plasma frequency is Drude's, unscreened. All electrons are taken to have one mean free path λ, which isn't calculated. Correlations that make electrons heavier are left out."], "structure": {"cell": {"a": 7.558, "b": 10.096, "c": 4.202}, "sites": [["Ni", "2a", 0, 0, 0], ["Ag", "2c", 0, 0.5, 0], ["Ag", "4g", 0.3471, 0.1517, 0], ["Al", "4g", 0.0225, 0.2404, 0], ["Al", "4g", 0.2931, 0.877, 0], ["Al", "4g", 0.3528, 0.5725, 0]], "relaxed_in": "r²SCAN", "starting_structure": "a calculated one from the Alexandria database"}, "values": {"plasma_frequency_eV": 4.99, "rms_fermi_velocity_1e5_m_per_s": 8.05, "resistivity_times_mean_free_path_1e-16_ohm_m2": 17.0, "lowest_plasma_frequency_eV": 4.22, "highest_plasma_frequency_eV": 5.8, "resistivity_times_mean_free_path_along_best_axis_1e-16_ohm_m2": 13.4, "resistivity_times_mean_free_path_along_worst_axis_1e-16_ohm_m2": 24.1}, "ground_state": {"method": "r²SCAN", "program": "dft", "energy_above_hull_meV_per_atom": 85, "magnetic_order": "none"}, "notes_on_the_results": {"notes": ["The plasma frequency is 5.80 eV along c, 4.82 along a and 4.22 along b, with a root mean square of 4.99. On their own k-mesh, these sums have 0.24 states per eV and atom at the Fermi level.", "The resistivity times λ is 13.4 × 10⁻¹⁶ Ω m² along c, 16.6 along a and 24.1 along b, with a harmonic mean of 17.0."]}, "run_times": {"this_property": ["r²SCAN single point with band energies, 11 runs (20 atoms, 144 k-points): from 11 s (bands at 54 k-points) to 95 s (bands at 672 k-points) on 16 vCPUs (Intel Xeon), summing to 7.4 min.", "BoltzTraP2, band interpolation and Boltzmann transport, 5 runs (20 atoms, 10 bands): from 8 s (54 irreducible k-points) to 28 s (2,016 irreducible k-points) on 4 vCPUs, summing to 63 s.", "Together these used 2.0 vCPU-hours."]}}